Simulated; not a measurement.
{"formula": "Ti3AlC", "space_group": "Cmcm", "property": "optical response and colour of a metal", "method": {"name": "r²SCAN", "program": "dft", "known_error": "In our tests on 21 metals, its reflectance near 633 nm missed the measured one by 4 percentage points in the median, but by 19 to 28 in copper, TiN and AuAl₂, and in an earlier test by 38 in VN."}, "notes": ["The spectrum is that of independent particles, without local fields or spin–orbit coupling. The free electrons' damping isn't calculated, but taken as 0.1 eV. The transitions between bands are smeared by 0.1 eV, and their lifetimes, which would smooth peaks and dips, are left out.", "A reflectance is a flat surface's at normal incidence, and the colour is that of its mirror reflection in daylight. They and ε are means over polarisations. The film is free-standing and has that mean ε, and the sunlight is AM1.5G. The sphere is far smaller than the wavelength, and a value for a range is a mean over photon energy.", "The lowest plasmon is taken as the first energy at which ε₁ rises through zero with an ε₂ under 2, or under 5 if that zero is sharp. The strongest peak of energy loss can lie far higher. Over 8 eV ε₁ often grazes zero, so the plasmon can be many eV wide, and another zero could have counted. Its energy hasn't been tested against measurement."], "values": {"unscreened_plasma_energy_of_free_electrons_eV": 3.64, "least_unscreened_plasma_energy_over_polarisations_eV": 1.94, "polarisation_of_plasmon_and_onset": "along a", "lowest_plasmon_eV": 17.95, "interband_onset_eV": null, "reflectance_percent": {"450 nm": 45, "550 nm": 49, "633 nm": 50, "650 nm": 50}, "permittivity_at_633_nm": {"ε1": 3.6, "ε2": 19}, "interband_ε2": {"0.5 eV": 35, "0.75 eV": 19, "1 eV": 14, "1.25 eV": 19, "1.5 eV": 22, "2 eV": 19, "3 eV": 14, "5 eV": 10}, "colour_CIELAB": {"L*": 75, "a*": 0, "b*": 3, "C*": 3}, "sunlight_absorbed_by_an_opaque_piece_percent": 49, "daylight_through_a_10_nm_film_percent": 26, "width_of_hyperbolic_range_eV": 0.0, "absorption_of_a_small_sphere_in_water_um2_per_um3": {"400 to 700 nm": 15, "700 to 1350 nm": 5.6}, "mean_interband_ε2_from_800_to_2500_nm": 20}, "structure": {"cell": {"a": 3.11, "b": 10.825, "c": 8.527}, "sites": [["Ti", "4c", 0, 0.0335, 0.25], ["Ti", "8f", 0, 0.3728, 0.0354], ["Al", "4c", 0, 0.7502, 0.25], ["C", "4a", 0, 0, 0]], "relaxed_in": "r²SCAN", "starting_structure": "a calculated one from the Open Quantum Materials Database"}, "ground_state": {"method": "r²SCAN", "program": "dft", "energy_above_hull_meV_per_atom": 0, "magnetic_order": "none"}, "notes_on_the_results": {"notes": ["The free electrons' plasma energy is 3.64 eV (5.1 along a, 1.9 along b and 3.2 along c). The plasmon is given for light polarised along a, where the crystal conducts best. That polarisation's ε₁ first rises through zero at 1.28 eV, but with an ε₂ of 16 that is too damped to count as a plasmon. The lowest zero that is sharp, or has little loss, is the plasmon at 17.95 eV.", "Up to 8 eV, the mean ε₂ of the transitions between bands has a local peak of 22 at 1.6 eV. For light polarised along a, the ε₂ of the transitions between bands is already over 1 at 0.3 eV, the lowest energy that is looked at, so no onset is given. A clear window, in which it stays under 1 just above the plasmon, is looked for only where the plasmon lies under 5 eV.", "At 633 nm, by axis, ε is 3.0 + 12i along a, 2.9 + 23i along b and 4.8 + 23i along c. Depending on the polarisation, it reflects 41% along a, 54% along b and 53% along c, a contrast of 13 points.", "The absorption of a small sphere of it in water has no strong, clear peak between 0.5 and 5 eV, but rises to 43 μm² per μm³ by 5 eV. The sphere's plasmon needs ε₁ near −3.5 and a small ε₂.", "From 5.49 eV to 6.34 eV, ε₁ is negative for one polarisation and positive for another, and that is the widest of several such stretches. But to count as hyperbolic it has to be larger in size than ε₂ in both, and no such range is 0.05 eV wide. Within that stretch it comes nearest at 6.12 eV, where ε is 2.0 + 9.5i along a, −1.5 + 7.1i along b and −0.97 + 8.2i along c."]}, "run_times": {"this_property": ["r²SCAN single point with independent-particle optics (10 atoms, 432 k-points, 75 empty bands): 13 min on 4 vCPUs (AMD EPYC)."]}}